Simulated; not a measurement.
{"formula": "CdSiO3", "space_group": "P2_1/c", "property": "relaxed structure and ground state", "method": {"name": "B3LYP", "program": "dft", "in_general": "The crystal is relaxed with density functional theory in a plane-wave PAW code, using B3LYP, a hybrid functional that was fitted to molecules, with a fifth of exact exchange, with spin. DFT starts from a learned potential's guess (PET-MAD or PET-OMat) where that lies near the starting structure, and from the starting structure too where the guess goes far. A few collinear magnetic orders are tried wherever a moment survives, and the relaxation keeps the starting symmetry unless such an order lowers it. All this is at 0 K, for perfectly ordered crystals, without zero-point energy, spin–orbit coupling, a Hubbard U or long-range dispersion forces. Here r²SCAN relaxes each crystal first and searches its magnetic orders. B3LYP then relaxes it again on a coarser k-mesh, and its energy is corrected to the usual mesh by the change that r²SCAN shows between the two. In HSE06, where we tested it, that leaves an error of about 2 meV per atom in an insulator, and up to 20 in a metal. Where both functionals give a crystal no moments and a gap of over 0.15 eV, and r²SCAN shows that the coarser mesh displaces its structure, that is corrected in the same way."}, "values": {"volume_Å3_per_atom": 13.15, "density_g_per_cm3": 4.76, "formation_energy_eV_per_atom": -2.324, "band_gap_eV": 4.59, "least_direct_gap_eV": 4.64, "magnetic_order": "none"}, "structure": {"cell": {"a": 7.036, "b": 7.342, "c": 15.332, "beta": 95.06}, "sites": [["Cd", "4e", 0.0127, 0.1203, 0.2472], ["Cd", "4e", 0.2433, 0.6216, 0.5938], ["Cd", "4e", 0.2561, 0.1155, 0.6037], ["Si", "4e", 0.2385, 0.1691, 0.9098], ["Si", "4e", 0.2395, 0.5936, 0.9102], ["Si", "4e", 0.4522, 0.6163, 0.3044], ["O", "4e", 0.0431, 0.13, 0.847], ["O", "4e", 0.042, 0.6333, 0.8501], ["O", "4e", 0.2228, 0.1298, 0.0113], ["O", "4e", 0.2357, 0.6308, 0.0135], ["O", "4e", 0.296, 0.1184, 0.3985], ["O", "4e", 0.3043, 0.6134, 0.2181], ["O", "4e", 0.3199, 0.118, 0.2007], ["O", "4e", 0.4124, 0.7042, 0.8671], ["O", "4e", 0.4151, 0.0595, 0.8691]], "relaxed_in": "B3LYP", "starting_structure": "a measured one from the Crystallography Open Database", "before_relaxation": {"space_group": "P2_1/c", "cell": {"a": 6.946, "b": 7.256, "c": 15.07, "beta": 94.79}, "sites": [["Cd", "4e", 0.0123, 0.1239, 0.2485], ["Cd", "4e", 0.2496, 0.6279, 0.5987], ["Cd", "4e", 0.2537, 0.1199, 0.6015], ["Si", "4e", 0.2385, 0.1612, 0.9101], ["Si", "4e", 0.2394, 0.5902, 0.9106], ["Si", "4e", 0.4539, 0.6233, 0.3014], ["O", "4e", 0.0431, 0.1232, 0.8463], ["O", "4e", 0.0428, 0.6305, 0.8491], ["O", "4e", 0.2259, 0.1201, 0.0132], ["O", "4e", 0.2314, 0.6289, 0.0148], ["O", "4e", 0.2977, 0.1239, 0.4004], ["O", "4e", 0.3046, 0.6241, 0.2141], ["O", "4e", 0.3173, 0.1255, 0.2045], ["O", "4e", 0.4158, 0.6982, 0.8667], ["O", "4e", 0.4167, 0.0551, 0.8659]]}}, "measured": ["Measured at an unlisted temperature: a = 6.946 Å, b = 7.256 Å, c = 15.070 Å and β = 94.79° (Weil, Acta Crystallographica E, 2005; COD 2206022). The relaxed volume is 4.2% larger. In the measured cell, the relaxed fractional coordinates put every atom within 0.10 Å of its measured place."], "notes_on_the_results": {"notes": ["Relaxed CdSiO₃: space group P2_1/c, 60 atoms in the primitive cell, 13.15 Å³ per atom, 4.76 g/cm³", "Neighbours: Cd1 has 7 O (6 at 2.33 to 2.44 and 1 at 2.92 Å). Cd2 and Cd3 have 6 O at 2.19 to 2.73 Å [CdO₆ octahedron, uneven bonds, angles 64 to 112°]. Si1, Si2 and Si3 have 4 O at 1.60 to 1.67 Å [SiO₄ tetrahedron, angles 103 to 122°]. O1, O2 and O7 have 1 Si at 1.61 to 1.63 Å and 3 Cd at 2.28 to 2.47 Å. O3 and O4 have 1 Si at 1.60 to 1.61 Å and 2 Cd at 2.19 to 2.35 Å. O5 has 2 Si at 1.62 Å (148° apart) and 1 Cd at 2.92 Å. O6 has 1 Si at 1.61 Å and 3 Cd (1 at 2.34, 1 at 2.43 and 1 at 2.73 Å). O8 and O9 have 2 Si at 1.65 to 1.67 Å (140 to 142° apart) and 1 Cd at 2.42 to 2.46 Å. The shortest Cd–Si distance is 3.08 Å, Si–Si 3.11 Å and Cd–Cd 3.46 Å.", "Formation energy: −2.324 eV per atom, from hcp Cd (space group P6_3/mmc), Si (space group Fd-3m) and O₂ molecules.", "Magnetism: no moments.", "r²SCAN had relaxed the crystal to 12.72 Å³ per atom.", "Band gap (B3LYP): 4.59 eV, indirect, from a point near k = (0.42, 0, 0.42) to Γ. The least direct gap is 4.64 eV, at Γ. On this structure r²SCAN's gap is 3.19 eV, and its least direct gap is 3.22 eV. Here k is in the reciprocal axes of the conventional cell."]}, "run_times": {"this_calculation": ["The learned potential PET-MAD, first guess at the structure, which DFT may not use (60 atoms): 13 s on 4 vCPUs (Intel Xeon).", "r²SCAN single point, 3 runs (60 atoms): from 18 s (9 k-points) to 86 s (60 k-points) on 4 vCPUs, summing to 3.2 min.", "r²SCAN single point (60 atoms, 60 k-points): 23 s on 16 vCPUs (AMD EPYC).", "r²SCAN relaxation (60 atoms, 18 k-points, 5 steps): 58 s on 4 vCPUs (AMD EPYC).", "B3LYP relaxation (60 atoms, 9 k-points, 8 steps): 2.4 min on 32 vCPUs (Intel Xeon).", "r²SCAN single point with band energies, 3 runs (60 atoms, 18 k-points): from 14 s (bands at 10 k-points) to 50 s (bands at 60 k-points) on 16 vCPUs (AMD EPYC), summing to 90 s.", "B3LYP single point with band energies (60 atoms, 8 k-points, bands at 1 k-point): 78 s on 32 vCPUs (Intel Xeon).", "Together these used 2.8 vCPU-hours."]}}